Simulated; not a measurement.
{"formula": "CuTe2Se2", "space_group": "C2/c", "property": "relaxed structure and formation energy", "method": {"name": "r²SCAN+rVV10", "program": "dft", "known_error": "On compounds with a large volume per atom in our tests, it missed measured formation enthalpies by 0.06 eV per atom and volumes by 1.7% on average. Its competing phases and elements may have used one too. Put on one zero, their energies agreed within 0.13 meV per atom in nine of ten, but about one magnetic run in fifty ended in another state."}, "notes": ["A learned potential took the relaxation's first steps, and DFT finished it. No distortion of lower symmetry was looked for, except any that an order of spins or orbitals brings, so the crystal may be unstable against one.", "The values with spin–orbit coupling rest on a further run, with no atom moved. All the others leave it out.", "The hull is built from a list of measured and predicted phases of these elements, in the same method. Most of those were relaxed by a learned potential and then loosely by DFT, which in a few left the potential's cell as it was.", "In our tests the cohesive energies of 22 transition metals missed by 0.4 eV per atom on average, and a compound carries its elements' errors in proportion.", "The states at the Fermi level are averaged over about 0.1 eV.", "The formation energy is relative to fcc Cu, trigonal Te and trigonal Se.", "Our list of phases has no other structure of this formula, so none was compared."], "structure": {"cell": {"a": 11.485, "b": 5.239, "c": 8.624, "beta": 89.12}, "sites": [["Cu", "4e", 0, 0.1484, 0.25], ["Te", "8f", 0.1156, 0.453, 0.0715], ["Se", "8f", 0.1441, 0.1481, 0.8272]], "relaxed_in": "r²SCAN+rVV10", "before_relaxation": {"source": "a calculated one from the Alexandria database", "space_group": "C2/c", "cell": {"a": 11.5, "b": 5.362, "c": 8.986, "beta": 91.17}, "sites": [["Cu", "4e", 0, 0.1341, 0.25], ["Te", "8f", 0.1133, 0.437, 0.0802], ["Se", "8f", 0.1425, 0.1684, 0.8304]]}}, "values": {"formation_energy_eV_per_atom": -0.01, "energy_above_hull_meV_per_atom": 78, "cohesive_energy_eV_per_atom": 2.92, "band_gap_eV": 0.0, "states_at_fermi_level_per_eV_per_atom": 0.38, "unenhanced_sommerfeld_coefficient_mJ_per_K2_per_mol_of_atoms": 0.9, "density_g_per_cm3": 6.1, "volume_Å3_per_atom": 25.94, "magnetic_order": "none", "formation_energy_with_spin_orbit_eV_per_atom": -0.007, "band_gap_with_spin_orbit_eV": 0.0, "states_at_fermi_level_with_spin_orbit_per_eV_per_atom": 0.38, "dimensions_of_bonding": 3, "is_polar": false, "nearest_neighbours_Å": {"Cu–Se": 2.37, "Cu–Te": 2.57}, "neighbours": {"Cu": "2 Se at 2.37 Å and 2 Te at 2.57 Å [CuSe₂Te₂ tetrahedron, angles 98 to 126°]", "Te": "1 Cu at 2.57 Å, 3 Se (1 at 2.66, 1 at 2.96 and 1 at 3.06 Å) and 1 Te at 2.99 Å", "Se": "1 Cu at 2.37 Å and 3 Te (1 at 2.66, 1 at 2.96 and 1 at 3.06 Å)"}, "lowest_mixture_of_other_formulas": [{"formula": "CuSe2", "space_group": "Pnnm", "share_of_atoms": 0.6, "formation_energy_eV_per_atom": -0.147, "structure_is_from": "the Materials Project"}, {"formula": "Te", "share_of_atoms": 0.4}], "energy_above_that_mixture_meV_per_atom": 78}, "notes_on_the_results": {"notes": ["Through its 3 Se, Te shares an edge with 1 Te, and corners with 4 Te (Te–Se–Te 98 to 117°). That count leaves out Cu.", "No lower state came from starting with parallel or opposed spins."]}, "run_times": {"relaxation_and_ground_state": ["The learned potential PET-MAD, first guess at the structure, which DFT may not use (10 atoms): 11 s on 4 vCPUs (AMD EPYC).", "r²SCAN+rVV10 single point, 3 runs (10 atoms): from 15 s (144 k-points, light settings) to 20 s (45 k-points, spin-polarised) on 4 vCPUs (AMD EPYC), summing to 53 s.", "r²SCAN+rVV10 single point, 9 runs: from 11 s (10 atoms, 120 k-points, spin-polarised, light settings) to 32 s (20 atoms, 72 k-points, spin-polarised, light settings) on 16 vCPUs (AMD EPYC), summing to 2.5 min.", "r²SCAN+rVV10 relaxation (10 atoms, 180 k-points, 12 steps): 42 s on 16 vCPUs (AMD EPYC).", "r²SCAN+rVV10 single point with band energies (10 atoms, 200 k-points, bands at 239 k-points): 30 s on 16 vCPUs (AMD EPYC).", "r²SCAN+rVV10 single point with density of states (10 atoms, 72 k-points, 576-point k-mesh for the density of states): 13 s on 16 vCPUs (AMD EPYC).", "r²SCAN+rVV10+SOC single point with density of states (10 atoms, 72 k-points, 576-point k-mesh for the density of states): 64 s on 16 vCPUs (AMD EPYC).", "Together these used 83 vCPU-minutes."]}}